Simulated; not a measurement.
{"material": "ScNi₂Ga on Ga₂AsP(001)", "family": "metallic compounds on III–V and II–VI semiconductors", "design": {"semiconductor": "Ga2AsP", "face": "(001)", "contact": "ScNi2Ga"}, "name": "ScNi₂Ga on Ga₂AsP(001)", "semiconductor": "Ga2AsP", "semiconductor_face": "(001)", "contact": "ScNi2Ga", "contact_structure": "relaxed from COD 1523490", "contact_space_group": "Fm-3m", "spin": "none, so any magnetic order is left out", "terminating_element": null, "segregated_element": null, "method": "Periodic cells of alternating semiconductor and contact, each with two interfaces and its own orientation of the contact, which takes the strain. The learned potential PET-MAD chose each cell's endings and arrangement. Our DFT code then relaxed all but the semiconductor's middle in r²SCAN (PAW, 480 eV). A barrier joins r²SCAN's Fermi level to the bulk's HSE06 band edges through the electrostatic potential in that middle, with spin–orbit coupling in the valence edge. It and the interface energy are means of the cell's two interfaces. The interface energy is against the bulk semiconductor and the strained contact, whose strain energy is the learned potential's, at the chemical potentials given, which are in the middle of any range that is left free, and against the pure element for any added atoms. That with no reservoir has each cell at the potentials that favour it least, of those that the two crystals allow with the difference between the two mixed elements held as given. A relaxation has settled once its forces are under 0.12 eV/Å and the next step promises under 0.03 eV, or once they are under 0.35 eV/Å and two steps have gained under 0.03 eV.", "check_against_measurements": {"summary": "This method failed its comparison with measurements on such contacts. Against 47 published barriers of cleanly laid contacts on III–V crystals, nearly all pure metals and two on an antimony-covered face, it was 0.30 eV off (root mean square), and 0.19 eV too low on average. The difference between two contacts on one crystal was 0.22 eV off, which is worse than the 0.17 eV of predicting none, though the difference between two semiconductors under one metal did beat that. These compounds, the ordered alloys and interface energies are unchecked. So these values are this method's, and aren't known to be a real contact's.", "properties": {}}, "notes": ["arsenic's chemical potential is against its layers as r²SCAN relaxed them, which lie much further apart than in grey arsenic", "every interface is clean and at 0 K; the search lets the outer 3 to 4 Å of each crystal mix, which for a reactive metal can take up most or all of the contact, as that may be only 11 Å thick", "the search is short and can miss the lowest arrangement, and the barriers have no image lowering or band bending", "the k-mesh is shifted to leave out the zone's centre, so states at a band's very edge aren't sampled; a negative barrier means that the Fermi level lies in the band, and its size is rough", "VASP supplied the band edges' small steps from the k-mesh to the true extrema, and the spin–orbit shift", "the two mixed elements' chemical potentials differ as the energies of formation of GaAs and GaP do, or as nearly as the contact allows", "Ga₂AsP is an ordered crystal, which stands for the alloy with equal parts"], "caution": "Some of these results are doubtful; see the notes after them.", "electron_barrier_eV": 0.62, "hole_barrier_eV": 1.19, "hse06_band_gap_eV": 1.81, "interface_energy_J_per_m2": 0.2, "interface_energy_with_no_reservoir_J_per_m2": 1.28, "values_are": "means over the cells", "cells_without_a_result": 0, "barrier_standard_error_eV": 0.14, "barrier_standard_error_is": "from the 0.14 eV by which such a contact's cells usually scatter", "chemical_potentials_against_the_elements_eV": {"Ga": -0.44, "As": -0.44, "P": -0.59, "Sc": -0.92, "Ni": -0.46}, "cells": [{"contact_face": "(100)", "contact_strains_percent": [3.8, 3.8], "area_angstrom2": 77.2, "formula": "As25Ga62Ni31P25Sc22", "electron_barrier_eV": 0.62, "hole_barrier_eV": 1.19, "interface_energy_J_per_m2": 0.2, "k_mesh": [4, 4, 1], "largest_force_eV_per_angstrom": 0.061, "relaxation_settled": true, "thickest_mixed_layer_angstrom": 2.8, "contact_atoms": 71, "contact_atoms_over_3.6_angstrom_from_the_semiconductors": 39, "structure_from_the_learned_potential": {"lattice_angstrom": [[-7.861, 3.931, 0.0], [-3.93, -7.861, 0.0], [-1.903, 3.398, 39.735]], "species": ["Ga", "Ga", "Ga", "Ga", "Sc", "Sc", "Sc", "Sc", "Ni", "Ni", "Ni", "Ni", "P", "Ni", "Ni", "P", "P", "Ga", "Sc", "P", "Sc", "Sc", "Ga", "P", "Sc", "Ni", "Ga", "Ga", "Ga", "Ga", "As", "As", "As", "As", "As", "Ga", "Ga", "Ga", "Ga", "Ga", "P", "P", "P", "P", "P", "Ga", "Ga", "Ga", "Ga", "Ga", "As", "As", "As", "As", "As", "Ga", "Ga", "Ga", "Ga", "Ga", "P", "P", "P", "P", "P", "Ga", "Ga", "Ga", "Ga", "Ga", "As", "As", "As", "As", "As", "Ga", "Ga", "Ga", "Ga", "Ga", "P", "P", "P", "P", "P", "Ga", "Ga", "Ga", "Ga", "Ga", "As", "As", "As", "As", "As", "Ga", "Ga", "Ga", "Ga", "Ga", "P", "P", "P", "P", "P", "Ga", "Ga", "Ga", "Ga", "Ga", "As", "As", "Sc", "As", "As", "As", "Sc", "Sc", "Sc", "Sc", "Ga", "Sc", "Ga", "Ga", "Ga", "Ni", "Ni", "Ni", "Ni", "Ni", "Ni", "Ni", "Ni", "Ga", "Ga", "Sc", "Sc", "Ga", "Ga", "Sc", "Sc", "Ni", "Ni", "Ni", "Ni", "Ni", "Ni", "Ni", "Ni", "Sc", "Ga", "Sc", "Ga", "Sc", "Ga", "Sc", "Ga", "Ni", "Ni", "Ni", "Ni", "Ni", "Ni", "Ni", "Ni"], "cartesian_positions_angstrom": [[-6.043, -0.668, -16.195], [-1.954, -2.207, -16.168], [-8.143, -4.725, -16.187], [-3.962, -6.126, -16.146], [-5.368, -3.587, -15.846], [-2.962, 0.497, -15.862], [-8.787, -1.888, -15.805], [-7.062, 2.995, -15.447], [-7.934, 0.648, -15.029], [-2.735, -4.062, -14.888], [-5.227, 1.158, -14.711], [-4.081, -1.648, -14.677], [-4.914, -7.268, -14.14], [-6.602, -1.135, -13.951], [-8.544, -4.275, -13.885], [-8.83, -0.612, -13.475], [-6.724, -3.208, -13.365], [-4.344, -3.668, -13.193], [-1.847, -1.888, -13.228], [-4.359, -0.128, -13.119], [-6.614, -5.871, -12.867], [-10.845, -2.14, -12.88], [-6.828, 1.032, -12.795], [-10.172, -4.559, -12.444], [-5.75, -1.674, -11.479], [-8.508, 0.071, -11.398], [-8.191, -3.866, -11.303], [-3.073, -3.713, -11.025], [-3.115, -0.124, -10.999], [-0.444, -0.11, -10.97], [-8.024, -1.792, -9.957], [-7.77, -5.882, -9.891], [-3.894, -5.831, -9.82], [-7.983, 1.731, -9.795], [-3.911, -1.936, -9.522], [-5.935, 1.92, -8.438], [-5.879, -5.823, -8.339], [-9.846, -2.024, -8.292], [-6.088, -1.941, -8.288], [-1.879, -1.966, -8.134], [-9.815, -4.002, -7.013], [-1.97, -3.988, -6.931], [-5.907, -3.902, -6.974], [-5.906, 0.024, -6.991], [-1.949, 0.067, -6.954], [-7.861, -3.931, -5.61], [-7.861, 0.0, -5.61], [-3.93, -3.931, -5.61], [-3.93, 0.0, -5.61], [0.0, 0.0, -5.61], [-7.861, -1.965, -4.171], [-7.861, 1.965, -4.171], [-3.93, -1.965, -4.171], [-3.93, 1.965, -4.171], [-3.93, -5.896, -4.171], [-9.826, -1.965, -2.731], [-1.965, -1.965, -2.731], [-5.896, -1.965, -2.731], [-5.896, 1.965, -2.731], [-5.896, -5.896, -2.731], [-9.826, -3.931, -1.39], [-1.965, -3.931, -1.39], [-5.896, -3.931, -1.39], [-5.896, 0.0, -1.39], [-1.965, 0.0, -1.39], [-7.861, -3.931, -0.048], [-7.861, 0.0, -0.048], [-3.93, -3.931, -0.048], [-3.93, 0.0, -0.048], [0.0, 0.0, -0.048], [-7.861, -1.965, 1.39], [-7.861, 1.965, 1.39], [-3.93, -1.965, 1.39], [-3.93, 1.965, 1.39], [-3.93, -5.896, 1.39], [-9.826, -1.965, 2.83], [-1.965, -1.965, 2.83], [-5.896, -1.965, 2.83], [-5.896, 1.965, 2.83], [-5.896, -5.896, 2.83], [-9.826, -3.931, 4.172], [-1.965, -3.931, 4.172], [-5.896, -3.931, 4.172], [-5.896, 0.0, 4.172], [-1.965, 0.0, 4.172], [-7.861, -3.931, 5.513], [-7.861, 0.0, 5.513], [-3.93, -3.931, 5.513], [-3.93, 0.0, 5.513], [0.0, 0.0, 5.513], [-7.875, -1.971, 6.959], [-7.868, 1.967, 6.972], [-3.911, -1.964, 6.95], [-3.94, 1.972, 6.968], [-3.92, -5.903, 6.975], [-5.886, -1.961, 8.339], [-5.901, -5.892, 8.379], [-5.903, 1.97, 8.395], [-1.965, -2.022, 8.41], [-9.821, -1.925, 8.421], [-6.02, -0.019, 9.701], [-5.721, -3.91, 9.701], [-2.089, -0.024, 9.718], [-9.753, -3.909, 9.765], [-9.821, -0.011, 9.829], [-0.064, -0.017, 10.87], [-4.172, -0.036, 11.055], [-7.543, -3.802, 11.062], [-7.882, -0.026, 11.202], [-3.863, -3.935, 11.254], [-7.751, -5.896, 12.421], [-7.873, 2.07, 12.54], [-9.715, -4.024, 12.674], [-3.906, -5.99, 12.691], [-7.845, -1.949, 12.73], [-4.092, -1.967, 12.734], [-2.068, -0.022, 12.973], [-6.058, -2.801, 14.704], [-9.86, -1.276, 14.757], [-4.463, 1.154, 14.891], [-3.052, -2.061, 15.122], [-7.911, 2.77, 15.146], [-4.95, -5.912, 15.153], [-7.087, -0.128, 15.381], [-9.006, -4.009, 15.374], [-2.428, 0.16, 15.869], [-3.988, -4.01, 16.375], [-6.927, -4.888, 16.454], [-9.022, 0.719, 16.496], [-5.067, -0.988, 16.493], [-7.964, -2.113, 16.616], [-10.88, -3.05, 16.625], [-6.121, 1.842, 16.746], [-3.969, 0.94, 17.853], [-5.93, -3.01, 17.842], [-3.036, -1.966, 17.889], [-5.045, -6.02, 17.92], [-9.979, -1.114, 17.896], [-8.027, 2.815, 17.998], [-7.03, -0.148, 18.116], [-8.924, -4.06, 18.104], [-6.845, -4.919, 19.372], [-2.041, -0.091, 19.452], [-4.886, -0.959, 19.397], [-4.034, -3.972, 19.309], [-11.031, -3.13, 19.428], [-6.011, 1.829, 19.466], [-9.093, 0.836, 19.371], [-8.006, -2.101, 19.461], [-10.021, -1.171, 20.77], [-9.057, -4.041, 20.951], [-7.997, 2.75, 20.821], [-6.897, -0.103, 20.94], [-5.931, -2.906, 20.76], [-5.045, -5.966, 20.902], [-3.974, 0.998, 20.778], [-3.04, -2.037, 20.878], [-4.086, -4.022, 22.204], [-11.187, -3.091, 22.365], [-2.056, -0.084, 22.257], [-8.984, 0.677, 22.119], [-7.988, -2.071, 22.174], [-6.944, -4.79, 22.124], [-5.963, 1.786, 22.381], [-4.808, -0.896, 22.314]]}, "structure_relaxed_in_r2scan": {"lattice_angstrom": [[-7.861, 3.931, 0.0], [-3.93, -7.861, 0.0], [-1.897, 3.397, 39.647]], "species": ["Ga", "Ga", "Ga", "Ga", "Sc", "Sc", "Sc", "Sc", "Ni", "Ni", "Ni", "Ni", "P", "Ni", "Ni", "P", "P", "Ga", "Sc", "P", "Sc", "Sc", "Ga", "P", "Sc", "Ni", "Ga", "Ga", "Ga", "Ga", "As", "As", "As", "As", "As", "Ga", "Ga", "Ga", "Ga", "Ga", "P", "P", "P", "P", "P", "Ga", "Ga", "Ga", "Ga", "Ga", "As", "As", "As", "As", "As", "Ga", "Ga", "Ga", "Ga", "Ga", "P", "P", "P", "P", "P", "Ga", "Ga", "Ga", "Ga", "Ga", "As", "As", "As", "As", "As", "Ga", "Ga", "Ga", "Ga", "Ga", "P", "P", "P", "P", "P", "Ga", "Ga", "Ga", "Ga", "Ga", "As", "As", "As", "As", "As", "Ga", "Ga", "Ga", "Ga", "Ga", "P", "P", "P", "P", "P", "Ga", "Ga", "Ga", "Ga", "Ga", "As", "As", "Sc", "As", "As", "As", "Sc", "Sc", "Sc", "Sc", "Ga", "Sc", "Ga", "Ga", "Ga", "Ni", "Ni", "Ni", "Ni", "Ni", "Ni", "Ni", "Ni", "Ga", "Ga", "Sc", "Sc", "Ga", "Ga", "Sc", "Sc", "Ni", "Ni", "Ni", "Ni", "Ni", "Ni", "Ni", "Ni", "Sc", "Ga", "Sc", "Ga", "Sc", "Ga", "Sc", "Ga", "Ni", "Ni", "Ni", "Ni", "Ni", "Ni", "Ni", "Ni"], "cartesian_positions_angstrom": [[-6.035, -0.672, -16.131], [-1.889, -2.185, -16.142], [-8.143, -4.741, -16.121], [-3.936, -6.067, -16.141], [-5.411, -3.572, -15.804], [-2.959, 0.475, -15.878], [-8.797, -1.821, -15.877], [-7.052, 3.004, -15.412], [-7.885, 0.631, -15.019], [-2.748, -4.042, -14.908], [-5.149, 1.222, -14.661], [-4.058, -1.652, -14.725], [-4.897, -7.282, -14.148], [-6.596, -1.173, -13.918], [-8.532, -4.202, -13.772], [-8.804, -0.636, -13.48], [-6.659, -3.207, -13.257], [-4.332, -3.673, -13.174], [-1.869, -1.886, -13.248], [-4.348, -0.159, -13.132], [-6.635, -5.86, -12.988], [-10.839, -2.107, -12.914], [-6.844, 1.043, -12.823], [-10.206, -4.55, -12.398], [-5.738, -1.608, -11.45], [-8.517, 0.074, -11.393], [-8.184, -3.871, -11.267], [-3.069, -3.758, -11.001], [-3.116, -0.079, -11.012], [-0.451, -0.057, -10.967], [-8.015, -1.79, -9.923], [-7.783, -5.879, -9.852], [-3.899, -5.822, -9.76], [-7.986, 1.755, -9.814], [-3.878, -1.932, -9.533], [-5.948, 1.905, -8.441], [-5.884, -5.818, -8.319], [-9.841, -2.039, -8.277], [-6.048, -1.947, -8.296], [-1.856, -1.963, -8.14], [-9.817, -4.01, -6.986], [-1.968, -3.984, -6.921], [-5.906, -3.897, -6.951], [-5.904, 0.012, -6.972], [-1.956, 0.066, -6.935], [-7.861, -3.931, -5.61], [-7.861, 0.0, -5.61], [-3.93, -3.931, -5.61], [-3.93, 0.0, -5.61], [0.0, 0.0, -5.61], [-7.861, -1.965, -4.171], [-7.861, 1.965, -4.171], [-3.93, -1.965, -4.171], [-3.93, 1.965, -4.171], [-3.93, -5.896, -4.171], [-9.826, -1.965, -2.731], [-1.965, -1.965, -2.731], [-5.896, -1.965, -2.731], [-5.896, 1.965, -2.731], [-5.896, -5.896, -2.731], [-9.826, -3.931, -1.39], [-1.965, -3.931, -1.39], [-5.896, -3.931, -1.39], [-5.896, 0.0, -1.39], [-1.965, 0.0, -1.39], [-7.861, -3.931, -0.048], [-7.861, 0.0, -0.048], [-3.93, -3.931, -0.048], [-3.93, 0.0, -0.048], [0.0, 0.0, -0.048], [-7.861, -1.965, 1.39], [-7.861, 1.965, 1.39], [-3.93, -1.965, 1.39], [-3.93, 1.965, 1.39], [-3.93, -5.896, 1.39], [-9.826, -1.965, 2.83], [-1.965, -1.965, 2.83], [-5.896, -1.965, 2.83], [-5.896, 1.965, 2.83], [-5.896, -5.896, 2.83], [-9.826, -3.931, 4.172], [-1.965, -3.931, 4.172], [-5.896, -3.931, 4.172], [-5.896, 0.0, 4.172], [-1.965, 0.0, 4.172], [-7.861, -3.931, 5.513], [-7.861, 0.0, 5.513], [-3.93, -3.931, 5.513], [-3.93, 0.0, 5.513], [0.0, 0.0, 5.513], [-7.874, -1.969, 6.948], [-7.868, 1.967, 6.963], [-3.916, -1.964, 6.945], [-3.94, 1.971, 6.959], [-3.925, -5.901, 6.97], [-5.891, -1.96, 8.354], [-5.909, -5.891, 8.4], [-5.903, 1.972, 8.408], [-1.968, -2.01, 8.418], [-9.82, -1.932, 8.424], [-6.016, -0.018, 9.706], [-5.754, -3.903, 9.711], [-2.084, -0.021, 9.725], [-9.767, -3.908, 9.754], [-9.824, -0.007, 9.809], [-0.06, -0.012, 10.884], [-4.162, -0.043, 11.073], [-7.596, -3.792, 11.078], [-7.893, -0.024, 11.211], [-3.873, -3.934, 11.244], [-7.763, -5.896, 12.431], [-7.887, 2.063, 12.557], [-9.749, -4.022, 12.722], [-3.916, -5.966, 12.687], [-7.862, -1.91, 12.79], [-4.091, -1.996, 12.738], [-2.08, 0.003, 13.019], [-6.071, -2.771, 14.758], [-9.849, -1.304, 14.778], [-4.469, 1.191, 14.915], [-3.093, -2.04, 15.119], [-7.939, 2.708, 15.202], [-4.897, -5.918, 15.137], [-7.134, -0.131, 15.335], [-8.946, -4.013, 15.342], [-2.391, 0.158, 15.82], [-4.023, -3.973, 16.384], [-6.822, -4.851, 16.432], [-9.119, 0.642, 16.493], [-5.052, -0.878, 16.506], [-8.028, -2.117, 16.621], [-10.86, -3.181, 16.627], [-6.104, 1.82, 16.777], [-3.898, 0.993, 17.82], [-5.923, -2.935, 17.791], [-3.056, -1.936, 17.87], [-5.0, -6.051, 17.888], [-10.02, -1.195, 17.862], [-8.055, 2.723, 17.998], [-7.079, -0.155, 18.08], [-8.876, -4.104, 18.081], [-6.74, -4.825, 19.337], [-2.006, -0.087, 19.429], [-4.873, -0.79, 19.356], [-4.018, -3.973, 19.252], [-11.037, -3.277, 19.386], [-6.002, 1.806, 19.46], [-9.176, 0.726, 19.347], [-8.015, -2.117, 19.421], [-10.076, -1.295, 20.71], [-9.03, -4.055, 20.902], [-8.02, 2.66, 20.816], [-6.919, -0.105, 20.901], [-5.877, -2.804, 20.676], [-5.037, -5.98, 20.845], [-3.908, 1.108, 20.735], [-3.045, -2.015, 20.818], [-4.081, -4.046, 22.131], [-11.271, -3.094, 22.355], [-2.053, -0.097, 22.199], [-9.063, 0.536, 22.052], [-7.964, -2.067, 22.11], [-6.832, -4.678, 22.103], [-5.963, 1.765, 22.323], [-4.796, -0.803, 22.214]]}}], "notes_on_the_results": {"notes": ["in its cell the two crystals have mixed, so the interface isn't abrupt: the barrier there is that of the mixed layer found, and not of the contact's own crystal and face, and the interface energy includes the heat of that reaction, as far as this thin cell and short search let it go", "the search could add or remove atoms at the chemical potentials given, as if from a reservoir, and the interface energy includes what that gained; had the two crystals been their only source, with pure elements left over or the alloy's proportions shifted, the same cells would give 1.28 J/m², or less if those elements reacted in turn", "along (001) this ordered alloy is a stack of pure planes, and the search tried only three of each face's four endings, so which parent compound's layer meets the contact, and a surplus of up to a plane, may come from that limit or from only a slight preference"]}, "run_times": ["structure search with the learned potential PET-MAD (165 atoms): 1,020 s on 16 vCPUs (AMD EPYC).", "r²SCAN relaxation in our DFT code (165 atoms): 360 s on 16 vCPUs (AMD EPYC).", "r²SCAN single point in our DFT code (165 atoms): 1,289 s on 60 vCPUs (AMD EPYC)."]}